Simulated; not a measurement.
{"formula": "Ca2Mn2As2N", "space_group": "I4/mmm", "property": "magnetocrystalline anisotropy and orbital moments", "method": {"name": "r²SCAN with spin–orbit coupling, in the projected form, by second variation, summed by tetrahedra, without the spins' canting", "program": "dft", "known_error": "On 20 ferromagnetic metals in our tests, given their measured structures and orders, it had the measured easy direction for 16 and the anisotropy constant within a factor of two for 10, but another order can reverse its sign. r²SCAN has no unique form for spins that can tilt. On 60 random magnets with small cells, in the DFT code but with smearing, older PAW data and coarser k-meshes, the spin–orbit part in its multicollinear form, which we trust less, differed from the projected form's by a median of 21%, and had the other sign for 6."}, "notes": ["In the calculated order, spins are opposed in all of the Mn–Mn pairs at 2.92 Å and in none at 4.13 Å. The real crystal's pattern can be another.", "The anisotropy is for 0 K, and includes the dipolar energy. We haven't tested the orbital moments against measurements.", "The remaining notes are on the crystal's structure and ground state.", "r²SCAN can give a metal moments that are too large, or that the real one lacks, and can choose the wrong order."], "values": {"anisotropy_constant_MJ_per_m3": -0.42, "anisotropy_energy_meV_per_magnetic_atom": -0.17, "easy_plane_at_right_angles_to": "c", "direction_is_clear_of_the_k_point_error": true, "orbital_moments_μB": {"spins along c": {"Mn": 0.002}, "spins along a": {"Mn": 0.01}}}, "structure": {"cell": {"a": 4.128, "c": 14.961}, "sites": [["Ca", "4e", 0, 0, 0.1641], ["Mn", "4c", 0, 0.5, 0], ["As", "4e", 0, 0, 0.3716], ["N", "2a", 0, 0, 0]], "relaxed_in": "r²SCAN", "starting_structure": "a calculated one from the Alexandria database"}, "ground_state": {"method": "r²SCAN", "program": "dft", "energy_above_hull_meV_per_atom": 0, "magnetic_order": "antiferromagnetic"}, "notes_on_the_results": {"notes": ["Spin–orbit coupling is added to the collinear state by second variation. In r²SCAN the spin moments within atomic spheres are Mn ±3.56 μB.", "The spins lie in the plane at right angles to c. Along c they cost 0.167 meV per magnetic atom more, so K = −0.42 MJ/m³, to within about 0.06 from the k-points and how they are summed.", "In meV per magnetic atom, the energy along a less that along c is made of −0.200 from spin–orbit coupling in second variation with smearing, −0.034 from removing the smearing and +0.067 from the dipolar fields between the atoms (without a sample's shape). Half the change in each element's spin–orbit energy is Ca −0.008, Mn +0.121, As −0.304, N +0.003. That splits what two elements cause together equally between them, and would add up to the first part if second order were exact.", "Orbital moments are means over a site's atoms, projected on orthogonalised (Löwdin) atomic orbitals, in second variation, and positive where parallel to the atom's spin.", "The dipolar part is summed over the spin density of the run without spin–orbit coupling. It leaves out each atom's field on itself, taking an atom to be all the points that lie nearest to it. With touching spheres as the atoms, it would be +0.079 meV per magnetic atom, in place of +0.067.", "In its projected form, r²SCAN sees the spin density only along the direction that is being tested, so a tilt of the spins away from that direction has no exchange field. Symmetry lets the spins cant when they lie along some of these directions. The projected form leaves out the energy of that canting, which can exceed the whole anisotropy, and reverse its sign.", "The finest k-mesh has 6,561 points. The directions' energies are summed on it by tetrahedra, which have no smearing but converge more slowly with the k-mesh. The density, the spin and orbital moments and the elements' shares have a Gaussian smearing of 0.1 eV. The PAW data and the cutoff, of 561 eV, are the defaults of the DFT code."]}, "run_times": {"this_property": ["r²SCAN single point (14 atoms, 243 k-points, spin-polarised): 25 s on 4 vCPUs (Intel Xeon).", "NumPy and SciPy, dipolar sum over the spin density: 8 s on 4 vCPUs (Intel Xeon).", "r²SCAN single point with force-theorem magnetic anisotropy, continued from the converged state, 2 runs (14 atoms, 243 k-points, spin-polarised): 6.2 min (1,944-point k-mesh for the non-self-consistent bands) and 14 min (6,561-point k-mesh for the non-self-consistent bands) on 4 vCPUs (Intel Xeon).", "Together these used 82 vCPU-minutes."]}}